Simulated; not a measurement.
{"formula": "K3AlF6", "space_group": "I4/m", "property": "a calculation that gave no result", "of": "the cohesive energy", "method": {"name": "diffusion Monte Carlo on cohesion, starting from the crystal as relaxed in r²SCAN", "program": "Quantum ESPRESSO 7.5; QMCPACK 4.4.0", "in_general": "Fixed-node diffusion Monte Carlo on LDA's orbitals with ccECP pseudopotentials, extrapolated from two supercells and two time steps, without vibrations or spin–orbit coupling. In our tests this set-up missed twelve simple crystals' measurements without zero-point energy (Goldzak et al., 2022) by 0.05 eV per atom on average and 0.12 at most. r²SCAN's average was 0.06. This set-up missed some compounds of Ti or later groups' metals by up to 0.8. Quantum ESPRESSO gives the crystal's orbitals and size corrections, and QMCPACK its energy. The free atoms are QMCPACK's on PySCF's orbitals, or PySCF's alone for H, Li, Be, Na and Mg. Our own scripts extrapolate the energies.", "caveats": ["This is β-K₃AlF₆, which is stable only when hot. The form at room temperature is a far larger superstructure, with other rotations of the AlF₆ octahedra."]}, "notes": ["Its times may leave out other runs that it had begun."], "structure": {"cell": {"a": 13.263, "c": 8.573}, "sites": [["K", "2a", 0, 0, 0], ["K", "4d", 0, 0.5, 0.25], ["K", "8h", 0.2373, 0.4108, 0], ["K", "16i", 0.1044, 0.2172, 0.228], ["Al", "2b", 0, 0, 0.5], ["Al", "8h", 0.0925, 0.696, 0], ["F", "4e", 0, 0, 0.2908], ["F", "8h", 0.0364, 0.3529, 0], ["F", "8h", 0.0405, 0.8208, 0], ["F", "8h", 0.1416, 0.571, 0], ["F", "8h", 0.2195, 0.7495, 0], ["F", "8h", 0.3763, 0.5619, 0], ["F", "16i", 0.0938, 0.6976, 0.2125]], "relaxed_in": "r²SCAN", "starting_structure": "a calculated one from the Materials Project"}, "notes_on_the_results": {"notes": ["The calculation failed on K₃AlF₆ in I4/m. In one of its supercells the walk, or the fit of its trial wavefunction, was unstable."]}, "run_times": {"this_calculation": ["Quantum ESPRESSO, LDA ground states without and with the KZK finite-size correction (50 atoms, 16 k-points, 480 Ry cutoff): 38 min on 32 vCPUs (Intel Xeon)."]}}